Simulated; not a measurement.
{"conductor": "Pt (fcc)", "space_group": "Fm-3m (225)", "shape": "a free-standing wire along [100]", "atoms_in_the_bare_cut's_repeat": "Pt32", "nominal_diameter_nm_at_PBEsol's_lattice": 1.25, "series": ["The wires of Pt (fcc) along [100]", "Conductors' bare wires of about 1.25 nm in diameter"], "about": "The ballistic conductance counts the channels that are open along the current, with the atoms at rest. It's the most that this perfect periodic structure could pass, with ideal contacts, and isn't a resistivity: a real line conducts far less once it's longer than a mean free path, and roughness can scatter its surface's states most.", "method": "Plane-wave PAW DFT in VASP, in PBEsol, r²SCAN, RPBE and PBEsol+SOC, at 450 eV, with the datasets Pt, about 11 Å of vacuum and no dipole correction. The structure is PBEsol's, and in r²SCAN and RPBE it's scaled evenly to that method's own bulk volume, without being relaxed again. PBEsol+SOC adds spin–orbit coupling to PBEsol's converged potential, without further self-consistency. The self-consistent run, which gives the work function, has a Gaussian smearing of 0.06 eV, and k-points that span 60 Å or more. In its fixed potential we took the bands and their slopes at 51 k-points in PBEsol, on a mesh that is 3 times as fine near the Fermi level. Our own script then continued each level linearly across its cell of that mesh, found the chemical potential at 300 K, and averaged the number of open channels over the electrons' energies. The bulk's values are calculated likewise, along the same direction. The nominal diameter and cross-section are those of a cylinder that holds the conductor's atoms at the bulk's mean volume for an atom. The excess energy is at 0 K, over as much of the bulk crystal as its atoms make. 1 fΩ m² is 10⁻¹⁵ Ω m², and one quantum is 77.5 µS.", "structure_found_by": "Of the round cuts of about this diameter through the crystal, we took the one that breaks the fewest bonds for its girth, by a count of bonds and not by DFT. It keeps PBEsol's bulk lattice along its axis, in the shortest repeat. PBEsol relaxed all its atoms, both as cut and from a shaken start with no symmetry. The shaken one ended no lower, to within 9 meV, so PBEsol then relaxed the other. Longer repeats and other packings weren't searched, so it needn't be the lowest form, and a real wire might reconstruct or break up. PBEsol's relaxation has 0.1 eV of smearing, and k-points that span 40 Å or more. With those it also tried a start with parallel moments and one with mixed signs. No moment of 0.1 μB stayed that lowers the cell by 3 meV, so the final runs start with no spin.", "tests": "Our sums gave free electrons' exact conductance within 1% in one, two and three dimensions, but they can miscount at a node or a small gap, usually upwards, unless the mesh there is very fine. Several metals' bulk conductances are within about 1% of those that a second code, our DFT code, gave by another method, and CoSi's and CuAl2's within 3%. A finer mesh moved most tested bulks' by at most about 1%. In six wires, of Cu, Ru, Mo, NiAl, CoSi and NbAs, a cutoff of 600 eV, 5 Å more vacuum or denser k-points in the self-consistent run moved r²SCAN's conductance by at most 1.3%, its excess energy by 0.2% and its work function by 0.09 eV (2%). Two other settings matter more. ", "lab_check": "The conductance hasn't been checked against measurements. The work functions missed our check, on 24 clean faces of ten elements, in films of 1.5 nm or more, against Derry, Kern and Worth's recommended values (as arXiv:1902.07811 quotes them). On average r²SCAN's were 0.28 eV (5.9%) off, PBEsol's 0.20 eV (4.2%) and RPBE's 0.41 eV (8.7%), mostly too low, where our mark was 5%. Their changes between faces were 38 to 43% off, against a mark of 35%, though about 89% had the right sign.", "results": {"PBEsol": {"ballistic_conductance_along": {"[100]": {"in_quanta_of_2e2_over_h": 21.5, "per_area_of_the_cross_section_per_fOhm_m2": 1.36, "the_bulk's_per_fOhm_m2": 2.19, "over_the_bulk's": 0.621, "quanta_with_the_chemical_potential_shifted_by_eV": {"-0.2": 15.1, "-0.1": 17.3, "+0.1": 19.3, "+0.2": 14.9}, "conductivity_over_the_bulk's_if_all_states_had_one_lifetime": 0.295}}, "density_of_states_at_the_chemical_potential_per_eV_and_atom_of_the_conductor": 2.4, "the_bulk's_density_of_states": 2.0, "work_function_eV": 5.43, "excess_energy_eV_per_atom": 0.736, "excess_energy_per_nominal_surface_J_m2": 2.45}, "r²SCAN": {"lengths_scaled_by": 1.0068, "ballistic_conductance_along": {"[100]": {"in_quanta_of_2e2_over_h": 20.1, "per_area_of_the_cross_section_per_fOhm_m2": 1.25, "the_bulk's_per_fOhm_m2": 2.07, "over_the_bulk's": 0.606, "quanta_with_the_chemical_potential_shifted_by_eV": {"-0.2": 15.1, "-0.1": 15.5, "+0.1": 18.6, "+0.2": 15.7}, "conductivity_over_the_bulk's_if_all_states_had_one_lifetime": 0.296}}, "density_of_states_at_the_chemical_potential_per_eV_and_atom_of_the_conductor": 2.26, "the_bulk's_density_of_states": 1.97, "work_function_eV": 5.35, "excess_energy_eV_per_atom": 0.68, "excess_energy_per_nominal_surface_J_m2": 2.24}, "RPBE": {"lengths_scaled_by": 1.0189, "ballistic_conductance_along": {"[100]": {"in_quanta_of_2e2_over_h": 20.7, "per_area_of_the_cross_section_per_fOhm_m2": 1.26, "the_bulk's_per_fOhm_m2": 2.06, "over_the_bulk's": 0.612, "quanta_with_the_chemical_potential_shifted_by_eV": {"-0.2": 14.6, "-0.1": 16.3, "+0.1": 18.2, "+0.2": 14.8}, "conductivity_over_the_bulk's_if_all_states_had_one_lifetime": 0.292}}, "density_of_states_at_the_chemical_potential_per_eV_and_atom_of_the_conductor": 2.61, "the_bulk's_density_of_states": 2.21, "work_function_eV": 5.18, "excess_energy_eV_per_atom": 0.542, "excess_energy_per_nominal_surface_J_m2": 1.74}, "PBEsol+SOC": {"ballistic_conductance_along": {"[100]": {"in_quanta_of_2e2_over_h": 10.5, "per_area_of_the_cross_section_per_fOhm_m2": 0.662, "the_bulk's_per_fOhm_m2": 1.76, "over_the_bulk's": 0.376, "quanta_with_the_chemical_potential_shifted_by_eV": {"-0.2": 10.3, "-0.1": 12.0, "+0.1": 12.2, "+0.2": 10.8}, "conductivity_over_the_bulk's_if_all_states_had_one_lifetime": 0.147}}, "density_of_states_at_the_chemical_potential_per_eV_and_atom_of_the_conductor": 1.77, "the_bulk's_density_of_states": 1.74}}, "agreement_on_the_conductance_per_area": {"[100]": {"range_across_methods_as_percent_of_their_mean": 61, "it_is": "below the bulk's in every method"}}, "inside_the_wire": {"about": "In PBEsol. The shares of the conductance along [100] weigh each state by its projections on the atoms' spheres, which favour d orbitals.", "a_bond_joins_atoms_of_the_ideal_cut_within_A": 3.32, "percent_of_the_bulk's_bonds_lost": 22, "mean_change_in_a_bond's_length_percent": -1.3, "widest_distance_across_between_nuclei_A": 11.0, "percent_of_atoms_that_lost_a_bond": 62, "percent_of_the_conductance_on_those": 65}, "structure_in_PBEsol": {"repeat_A": [[3.9171, 0.0, 0.0]], "currents'_directions": {"[100]": [1.0, 0.0, 0.0]}, "atoms_A": [["Pt", 0.0, 4.212, 9.699], ["Pt", 1.959, 5.6, 11.087], ["Pt", 1.959, 5.6, 8.312], ["Pt", 0.0, 6.988, 9.699], ["Pt", 1.959, 2.887, 11.039], ["Pt", 1.959, 2.887, 8.36], ["Pt", 0.0, 4.261, 12.413], ["Pt", 0.0, 4.261, 6.986], ["Pt", 0.0, 6.939, 12.413], ["Pt", 0.0, 6.939, 6.986], ["Pt", 0.0, 1.295, 9.699], ["Pt", 1.959, 8.313, 11.039], ["Pt", 1.959, 8.313, 8.36], ["Pt", 1.959, 5.6, 14.005], ["Pt", 1.959, 5.6, 5.394], ["Pt", 0.0, 1.542, 12.433], ["Pt", 0.0, 1.542, 6.966], ["Pt", 1.959, 2.867, 13.757], ["Pt", 0.0, 9.905, 9.699], ["Pt", 1.959, 2.867, 5.642], ["Pt", 1.959, 0.267, 11.131], ["Pt", 1.959, 0.267, 8.268], ["Pt", 1.959, 8.333, 13.757], ["Pt", 1.959, 8.333, 5.642], ["Pt", 0.0, 9.658, 12.433], ["Pt", 0.0, 4.168, 15.033], ["Pt", 0.0, 9.658, 6.966], ["Pt", 0.0, 4.168, 4.366], ["Pt", 0.0, 7.032, 15.033], ["Pt", 0.0, 7.032, 4.366], ["Pt", 1.959, 10.933, 11.131], ["Pt", 1.959, 10.933, 8.268]]}, "run_times": ["PBEsol relaxation of a bulk crystal, in VASP, 2 runs (1 atoms): 8 to 11 s each on 16 vCPUs (AMD EPYC).", "PBEsol bands of a bulk crystal, in VASP (1 atoms): 111 s on 16 vCPUs (AMD EPYC).", "r²SCAN relaxation of a bulk crystal, in VASP, 2 runs (1 atoms): 14 to 28 s each on 16 vCPUs (AMD EPYC).", "r²SCAN bands of a bulk crystal, in VASP (1 atoms): 319 s on 16 vCPUs (AMD EPYC).", "RPBE relaxation of a bulk crystal, in VASP, 2 runs (1 atoms): 6 to 22 s each on 16 vCPUs (AMD EPYC).", "RPBE bands of a bulk crystal, in VASP (1 atoms): 39 s on 16 vCPUs (AMD EPYC).", "PBEsol bands with spin–orbit coupling of a bulk crystal, in VASP (1 atoms): 564 s on 16 vCPUs (AMD EPYC).", "PBEsol relaxation of a wire, in VASP, 3 runs (32 atoms): 444 to 907 s each on 32 vCPUs (AMD EPYC, Intel Xeon).", "PBEsol single point of a wire, in VASP, 2 runs (32 atoms): 530 to 687 s each on 32 vCPUs (AMD EPYC, Intel Xeon).", "PBEsol bands of a wire, in VASP (32 atoms): 2,149 s on 32 vCPUs (AMD EPYC).", "PBEsol single point of a bulk crystal, in VASP (1 atoms): 16 s on 16 vCPUs (Intel Xeon).", "r²SCAN bands of a wire, in VASP (32 atoms): 1,962 s on 32 vCPUs (Intel Xeon).", "r²SCAN single point of a bulk crystal, in VASP (1 atoms): 41 s on 16 vCPUs (AMD EPYC).", "RPBE bands of a wire, in VASP (32 atoms): 2,119 s on 32 vCPUs (AMD EPYC).", "RPBE single point of a bulk crystal, in VASP (1 atoms): 17 s on 16 vCPUs (Intel Xeon).", "PBEsol bands with spin–orbit coupling of a wire, in VASP (32 atoms): 9,317 s on 32 vCPUs (AMD EPYC)."]}